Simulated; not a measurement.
{"formula": "KNb4O6", "space_group": "P4/mmm", "property": "plasma frequency and Fermi velocity", "method": {"name": "r²SCAN", "program": "The DFT code and BoltzTraP2 26.3.1", "known_error": "In our tests on 28 metals, its plasma frequencies missed the measured ones by 13% in the median and were mostly too high, most of all in the magnets Fe and FeSn, at 1.7 and 2.6 times the measured."}, "notes": ["BoltzTraP2 interpolated the bands from 147 irreducible k-points. The sums over the Fermi surface are at 300 K, without spin–orbit coupling. The plasma frequency is Drude's, unscreened. All electrons are taken to have one mean free path λ, which isn't calculated. Correlations that make electrons heavier are left out."], "structure": {"cell": {"a": 4.148, "c": 8.25}, "sites": [["K", "1a", 0, 0, 0], ["Nb", "2e", 0, 0.5, 0.5], ["Nb", "2h", 0.5, 0.5, 0.2415], ["O", "1b", 0, 0, 0.5], ["O", "1c", 0.5, 0.5, 0], ["O", "4i", 0, 0.5, 0.2449]], "relaxed_in": "r²SCAN", "starting_structure": "a measured one from the Crystallography Open Database"}, "values": {"plasma_frequency_eV": 3.49, "rms_fermi_velocity_1e5_m_per_s": 4.84, "resistivity_times_mean_free_path_1e-16_ohm_m2": 20.0, "lowest_plasma_frequency_eV": 3.48, "highest_plasma_frequency_eV": 3.52, "resistivity_times_mean_free_path_along_best_axis_1e-16_ohm_m2": 19.6, "resistivity_times_mean_free_path_along_worst_axis_1e-16_ohm_m2": 20.2}, "ground_state": {"method": "r²SCAN", "program": "dft", "energy_above_hull_meV_per_atom": 0, "magnetic_order": "none"}, "notes_on_the_results": {"notes": ["The plasma frequency is 3.48 eV in the ab plane and 3.52 along c, with a root mean square of 3.49. On their own k-mesh, these sums have 0.26 states per eV and atom at the Fermi level.", "The resistivity times λ is 20.2 × 10⁻¹⁶ Ω m² in the ab plane and 19.6 along c, with a harmonic mean of 20.0."]}, "run_times": {"this_property": ["r²SCAN single point with band energies, 3 runs (11 atoms, 294 k-points): from 12 s (bands at 65 k-points) to 18 s (bands at 320 k-points) on 4 vCPUs (Intel Xeon), summing to 45 s.", "BoltzTraP2, band interpolation and Boltzmann transport, 2 runs (11 atoms, 5 bands): 5 s (65 irreducible k-points) and 6 s (147 irreducible k-points) on 4 vCPUs (Intel Xeon).", "Together these used 3.7 vCPU-minutes."]}}